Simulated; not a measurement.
{"property": "core-level binding energies and their shifts (XPS)", "surface": "bare Si₀.₅Ge₀.₅(100), with buckled dimers (p(2×2))", "species": "CO (carbon monoxide), adsorbed whole. Its C is bonded to 1 Si of the surface.", "structure_from": "r²SCAN+rVV10 in our DFT code relaxed it, after a search with a learned potential. It's the lowest structure found in which the adsorbate stays whole, and its reactions, which may lead lower, weren't searched for. In that functional it lies at -1.13 eV from the clean slab and the free adsorbate.", "series": ["Core levels after adsorption of light diatomic gases on bare Si₀.₅Ge₀.₅(100), with buckled dimers (p(2×2)), changing the molecule", "Core levels after adsorption of CO on the bare (100) faces of group IV, changing the crystal", "Core levels after adsorption of CO on Si₀.₅Ge₀.₅(100), changing how the surface is ended"], "slab": "The slab was cut from the bulk crystal, with 7 atomic layers and an H-capped back. The lowest 2 layers and their H are held. Here its cell has 28 Si, 28 Ge, 16 H, C and O in all, on 1.22 nm², which makes 0.82 of the added species per nm². The alloy is one random arrangement, with each layer half Ge and every dimer Si–Ge, whereas Ge gathers at a real face.", "definition": "A binding energy is the energy that takes one electron out of that atom's core shell, with the other electrons relaxed and the nuclei held, as in the main line of an X-ray photoelectron spectrum (XPS). It counts from the clean face's vacuum level, with the substrate's own lines held where they are on the clean face, as spectra are aligned in practice. A measured spectrum counts from the sample's Fermi level, and so lies several eV lower, so it's the distances between the lines here, the substrate's included, that compare with one. A shift is this line less the other, so that a positive one is a higher binding energy. Its initial-state part is the change in the depth of the shell's Kohn–Sham level without a hole, and its final-state part is the rest, which is negative where the hole is better screened. Satellites, multiplets and vibrations are left out.", "method": "Plane-wave PAW DFT in VASP 6.6.1, in r²SCAN, HSE06 and PBEsol, all on that one structure, with a cutoff of 450 eV, real-space projectors, Gaussian smearing of 0.05 eV, a shifted 2×2 mesh, and the Coulomb kernel cut off across the vacuum. The PAW files are Si_GW, Ge_d, H, C and O. Each energy is the difference of two self-consistent total energies, with and without the hole (ΔSCF). The hole is spherical and has no spin, and the rest of the core is frozen. The runs have no spin. The electron leaves the slab. Our own classical correction turns the thin slab, with a hole in every cell, into a thick solid with one hole. It treats the hole as a charge in a layered dielectric (after Komsa and Pasquarello, Phys. Rev. Lett. 110, 095505, 2013), whose permittivity is the slab's own answer to a field in r²SCAN. With a hole the bands' fillings are held, with few or no empty bands, so VASP's warnings of too few bands and of their order are expected. The energy is minimised until a step gains under 3 meV, or for at most 16 steps (twice, if those still gain over 30), in PBEsol from the ground state's orbitals, and then in each other functional from the last one's. That aims at the state which grows out of the ground state, though where the hole pulls an empty level down, electrons can drift into it. Ge's 3d shell is in the valence, so a hole in its 3p shell stands in for one in 3d. HSE06 took one point of that mesh, plus r²SCAN's change from there to the whole mesh. Charges are Bader's, from critic2, and count the hole's own. They're only a rough guide to a shift, since a hole makes its atom's basin swell, and the border between two atoms of one element moves easily. So a species' gain of Bader electrons overstates what the hole draws from the slab, most of all where its atom is bonded to the surface. A bond here is a distance within about 0.4 Å of the sum of two covalent radii.", "scale": "The calculation gives only differences, so each functional is made to match one measured line of each element, which no shift depends on: C 1s at 290.84 eV in CH4 gas (as given by Wang and Chong, 2025); O 1s at 539.9 eV in H2O gas (as given by Ozaki et al., 2016); Si 2p3/2 at 107.1 eV in SiH4 gas (our estimate from the 107.3 eV that Ozaki et al., 2016 give for Si 2p, which we take for the doublet's centre); Ge 3d5/2 at 36.85 eV in GeH4 gas (our estimate from the unresolved doublet's 36.9 eV in Perry and Jolly, 1973, on a later calibration).", "known_errors": "Our lab check was on bare and ended faces of Si, Ge, diamond and SiC, small organic molecules on Si and Ge, and bare III–V faces. r²SCAN missed 31 measured shifts between two lines of one element in one sample by 0.12 eV on average, or 25% of their mean size (HSE06 by 0.12 eV and PBEsol by 0.14 eV), and by 0.6 at most, and had the right sign in 24 of the 25 of 0.2 eV or more. It missed 6 distances between lines of unlike elements by 0.17 eV on average, or 0.06% (HSE06 by 0.16 eV and PBEsol by 0.24 eV), and by 0.3 at most. In a change of those from one species or surface to another it missed by 0.23 eV, or 25% of the changes' mean size. That met our own marks. On the molecules by which we chose the PAW files, r²SCAN's shifts differed on average from those of all-electron PySCF, whose whole core relaxes, by 0.05 eV for C (1%; 10 molecules; 0.03 eV in the final-state part alone), 0.03 eV for O (2%; 8 molecules; 0.05 eV in the final-state part alone), 0.18 eV for Si (7%; 6 molecules; 0.11 eV in the final-state part alone) and 0.04 eV for Ge (1%; 5 molecules; 0.10 eV in the final-state part alone). In tests on a few insulators and semiconductors, a line moved by 0.03 eV on average and 0.16 at most with the holes twice as far apart, at the same coverage (21 holes, in PBEsol); by 0.03 eV on average and 0.10 at most with a thicker slab (9 holes, in PBEsol); by 0.01 eV on average and 0.08 at most with a finer k-mesh (15 holes, in PBEsol); by 0.03 eV on average and 0.13 at most with a cutoff of 600 eV and exact projectors (9 holes, in r²SCAN). Between our thin slabs of one compound, the distance of the substrate's own lines from each other varies by up to about 0.4 eV (0.7 in SrTiO₃). No shift of a surface species from a free molecule was checked against measurements, and such a one also has the error of the face's vacuum level. The lines are for this coverage, and include the field of the species in the other cells. In three PBEsol tests outside metals, a quarter of the coverage moved a line by 0.14 to 0.37 eV, or 14 to 27% of the species' change to the vacuum level. A line also depends on its structure: bonds 0.02 Å shorter moved one molecule's Hf 4f by 0.22 eV.", "substrate": {"about": "Its own lines are of a hole on one atom near the clean slab's middle, which is only 4 Å under its outermost atoms, moved by their initial-state shifts to the mean of that element's atoms there.", "binding_energy_eV": {"Si 2p3/2": {"r²SCAN": 104.21, "HSE06": 104.23, "PBEsol": 104.29}, "Ge 3d5/2": {"r²SCAN": 33.92, "HSE06": 33.94, "PBEsol": 33.93}}, "standard_deviation_of_those_atoms'_levels_in_r²SCAN_eV": {"Si": 0.13, "Ge": 0.08}, "electronic_permittivity_in_the_slab's_middle_in_r²SCAN": 13.4, "change_of_the_vacuum_level_from_the_clean_face's_in_r²SCAN_eV": -0.06}, "lines": [{"line": "C 1s", "atom": "C1", "which_is": "C in CO, bonded to O, and to Si of the surface", "atoms_like_it_with_itself": 1, "bond_lengths_ang": {"O": [1.14], "surface Si": [1.84]}, "height_over_the_clean_face's_outermost_heavy_atom_ang": 0.9, "doubt": "Its energy was slow to settle, probably as electrons drifted into a level that the hole pulls down. So every functional's value may include some or all of that transfer, and a measured line may be split, or lie higher. ", "binding_energy_eV": {"r²SCAN": 291.58, "HSE06": 292.06, "PBEsol": 291.38}, "shifts": [{"from": "free CO's C bonded to O", "eV": {"r²SCAN": -4.76, "HSE06": -4.46, "PBEsol": -5.01}, "initial-state_part_in_r²SCAN_eV": 1.48, "final-state_part_in_r²SCAN_eV": -6.24}], "in_r²SCAN": {"bader_charge_without_and_with_the_hole_e": [0.64, 0.03], "species'_gain_of_bader_electrons_with_the_hole": 0.97, "correction_for_the_hole's_images_already_included_eV": 2.16}}, {"line": "O 1s", "atom": "O2", "which_is": "O in CO, bonded to C", "atoms_like_it_with_itself": 1, "bond_lengths_ang": {"C": [1.14]}, "height_over_the_clean_face's_outermost_heavy_atom_ang": 1.8, "doubt": "Its energy was slow to settle, probably as electrons drifted into a level that the hole pulls down. So every functional's value may include some or all of that transfer, and a measured line may be split, or lie higher. ", "binding_energy_eV": {"r²SCAN": 538.28, "HSE06": 538.41, "PBEsol": 538.08}, "shifts": [{"from": "free CO's O bonded to C", "eV": {"r²SCAN": -4.37, "HSE06": -4.19, "PBEsol": -4.66}, "initial-state_part_in_r²SCAN_eV": 0.74, "final-state_part_in_r²SCAN_eV": -5.11}], "in_r²SCAN": {"bader_charge_without_and_with_the_hole_e": [-1.08, -0.68], "species'_gain_of_bader_electrons_with_the_hole": 0.91, "correction_for_the_hole's_images_already_included_eV": 2.26}}, {"line": "Si 2p3/2", "atom": "Si3", "which_is": "surface Si bonded to Si and 2 Ge, and to C of the species", "atoms_like_it_with_itself": 1, "bond_lengths_ang": {"Si": [2.37], "Ge": [2.43, 2.53], "species C": [1.84]}, "height_over_the_clean_face's_outermost_heavy_atom_ang": -0.7, "binding_energy_eV": {"r²SCAN": 104.86, "HSE06": 104.9, "PBEsol": 104.89}, "shifts": [{"from": "the substrate's own line", "eV": {"r²SCAN": 0.65, "HSE06": 0.67, "PBEsol": 0.6}, "initial-state_part_in_r²SCAN_eV": 0.39, "final-state_part_in_r²SCAN_eV": 0.26}], "in_r²SCAN": {"bader_charge_without_and_with_the_hole_e": [0.44, -0.09], "correction_for_the_hole's_images_already_included_eV": 2.21}}], "agreement_of_the_functionals": {"shifts_whose_sign_they_agree_on": 3, "shifts_whose_sign_they_disagree_on": 0, "their_mean_span": "0.37 eV, or 11% of the shifts' mean size"}, "clean_face's_top_atoms'_binding_energies_in_r²SCAN_eV": ["Si bonded to 3 Ge, 0.9 Å deep: 104.36", "Si bonded to Si and 2 Ge, 0.9 Å deep: 104.31", "Si bonded to 2 Si and Ge, 0.9 Å deep: 104.28", "Si bonded to Si and 3 Ge, 1.6 Å deep: 104.17"], "structure": {"about": "In Å, with z along the outward normal. The atoms with lines are numbered, and the rest of the species and the slab's nearest atoms follow.", "cell_ang": [[11.067, 0.0, 0.0], [0.0, 11.067, 0.0], [0.0, 0.0, 22.0]], "atoms": ["C1 0.00 0.00 0.00", "O2 0.42 -0.45 0.96", "Si3 -0.62 0.72 -1.58", "Si -1.52 -1.23 -2.59", "Ge 1.43 1.68 -2.47", "Ge -2.43 2.34 -0.84", "Si -2.74 0.13 -4.07", "Ge 0.04 2.93 -4.04", "Ge -1.44 4.09 -2.38"]}, "run_times": ["the ground state of a slab in VASP, in PBEsol and then r²SCAN, with its answer to a field (74 atoms): 979 s on 16 vCPUs (AMD EPYC).", "the ground state of a slab in VASP, in PBEsol and then r²SCAN and then HSE06 (74 atoms): 1,806 s on 16 vCPUs (AMD EPYC).", "a core hole of a slab in VASP, in PBEsol and then r²SCAN, 3 runs (74 atoms): 348 to 753 s each on 16 vCPUs (AMD EPYC).", "a core hole of a slab in VASP, in PBEsol and then r²SCAN and then HSE06, 3 runs (74 atoms): 805 to 914 s each on 16 vCPUs (AMD EPYC, Intel Xeon)."]}